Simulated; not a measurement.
{"formula": "AgNi5Se8", "space_group": "F-43m", "property": "magnetic ground state among collinear orders", "method": {"name": "r²SCAN", "program": "dft", "known_error": "On metals of V to Ni other than oxides and halides in our tests, it told rightly whether a magnet has a net moment or is an antiferromagnet in 82 of 96, made strong magnets' net moments 14% too large on average, and gave moments to 13 of 22 that have no magnetic order. Its competing phases and elements may have used any of our builds. Put on one zero, their energies agreed within 0.13 meV per atom in nine of ten, but about one magnetic run in fifty ended in another state."}, "notes": ["The moments are spins alone, and a site's is that within a sphere whose radius is about 0.4 of its atom's shortest bond.", "A label such as Ni1 counts that element's sites, in the structure's order.", "The polarisation is averaged over about 0.1 eV.", "Moments that are too large can reverse the polarisation's sign, as they do in iron.", "In our tests r²SCAN made most magnetic metals' net moments too large, a few by over half. A weak moment can be several times too large, and even a large one may not be real.", "Without a U, r²SCAN can turn an insulating sulfide or selenide with moments into a metal, as r²SCAN did GaV₄S₈ in our tests, though most such metals had no gap in HSE06 either."], "caution": "Some of these results are doubtful; see the notes after them.", "values": {"magnetic_order": "ferrimagnetic", "kind_of_order_is_decided_in_this_method": true, "net_moment_μB_per_formula_unit": 1.29, "magnetisation_T": 0.057, "site_moments_μB": {"Ni1": -0.73, "Ni2": 0.58, "Se1": -0.04}, "spin_polarisation_at_fermi_level_percent": 68, "list_of_orders": [{"order": "the ground state's order (spins opposed in none of the Ni2–Ni2 pairs at 3.60 Å and all of the Ni1–Ni2 pairs at 4.22 Å)", "energy_meV_per_magnetic_atom": 0}, {"order": "spins opposed in 1/4 of the Ni2–Ni2 pairs at 3.60 Å and 3/4 of the Ni1–Ni2 pairs at 4.22 Å (0.3 to 0.5 μB on Ni)", "energy_meV_per_magnetic_atom": 19.1}, {"order": "spins opposed in 1/3 of the Ni2–Ni2 pairs at 3.60 Å and 2/3 of the Ni1–Ni2 pairs at 4.22 Å (0.2 μB on Ni)", "energy_meV_per_magnetic_atom": 23}]}, "structure": {"cell": {"a": 10.173}, "sites": [["Ag", "4a", 0, 0, 0], ["Ni", "4c", 0.25, 0.25, 0.25], ["Ni", "16e", 0.6248, 0.6248, 0.6248], ["Se", "16e", 0.384, 0.384, 0.384], ["Se", "16e", 0.8589, 0.8589, 0.8589]], "relaxed_in": "r²SCAN", "starting_structure": "a calculated one from the Alexandria database"}, "ground_state": {"method": "r²SCAN", "program": "dft", "energy_above_hull_meV_per_atom": 32}, "notes_on_the_results": {"notes": ["By their coarse meshes of k-points, the list's energies can be several meV off.", "Spins are parallel out to 3.60 Å, and opposed in all of the Ni1–Ni2 pairs at 4.22 Å.", "This is the lowest state found from 11 collinear starts. The list's distances and energies, per Ni, are from rougher runs with fewer k-points, on the structure relaxed from parallel spins. Some spins of a parallel start turned over by themselves, so there is no relaxed parallel state to compare with. The list leaves out the state without moments, which lies at +23."]}}